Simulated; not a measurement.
{"formula": "PmF3", "space_group": "I4/mmm", "property": "refractive index and optical absorption", "method": {"name": "r²SCAN by independent particles, moved to HSE06's gap, without excitons, local fields, phonons or spin–orbit coupling", "program": "our DFT code", "known_error": "We have no test with 4f electrons held in the core, and in our tests on 54 other crystals with direct gaps over 1.2 eV, it missed the refractive index measured below the gap by 3% on average."}, "notes": ["The 4f electrons of Pm are held in the core, so every transition from or to them is missing, and the real crystal can absorb light below these onsets.", "The onsets rest on HSE06's gap, which is too narrow in such halides, and leave out excitons, which lower a real edge and so take back part of that error. In our tests on five, that gap lay from 1.5 eV under the measured edge of absorption to 0.3 above it.", "The remaining notes are on the crystal's structure and ground state.", "Pm is calculated as trivalent, with its 4f electrons held in the core, so their moment and levels are left out. Its PAW file is pslibrary's, regenerated with an added f projector that was set by agreement with VASP.", "The gap in r²SCAN is usually too narrow, but the 4f levels that are left out, above all Pr's and Tb's, can really lie inside a wide gap, and make the real one narrower still."], "caution": "The crystal's structure or ground state is in some doubt; see the notes after the results.", "structure": {"cell": {"a": 3.724, "c": 6.511}, "sites": [["Pm", "2a", 0, 0, 0], ["F", "2b", 0, 0, 0.5], ["F", "4d", 0, 0.5, 0.25]], "relaxed_in": "r²SCAN", "starting_structure": "a calculated one from the Materials Project"}, "values": {"refractive_index_at_long_wavelengths": 1.69, "electronic_permittivity": 2.84, "refractive_index_at_589_nm": 1.7, "refractive_index_at_589_nm_by_polarisation": {"across c": 1.7, "along c": 1.68}, "birefringence_at_long_wavelengths": 0.019, "birefringence_at_589_nm": 0.02, "abbe_number": 83, "onset_of_direct_absorption_at_1_per_μm_eV": 8.07, "onset_above_band_gap_eV": 0.84, "onset_of_direct_absorption_at_10_per_μm_eV": 9.1, "direct_absorption_at_589_nm_per_μm": 0, "efficiency_of_an_ideal_solar_cell_0.5_μm_thick_by_direct_absorption_percent": 0.0}, "ground_state": {"method": "r²SCAN", "program": "our DFT code", "energy_above_hull_meV_per_atom": 186, "magnetic_order_without_4f_moments": "none"}, "notes_on_the_results": {"notes": ["Every transition is moved up by 1.44 eV, which makes the least direct gap 7.76 eV, as in HSE06. The band gap in HSE06 is 7.22 eV, and without phonons nothing is absorbed between the two.", "The transition across r²SCAN's least direct gap, at Γ, is weak: its Kane energy 2|p|²/m is 0.01 eV, as a mean over polarisations (0.00 across c and 0.04 along c). The first transition at that point whose mean Kane energy is 1 eV or more lies 2.10 eV higher.", "Direct absorption that is under 1 per μm, but can still matter in a thick piece, begins at the least direct gap of 7.76 eV.", "Some polarisation reaches 1 per μm at 8.04 eV, and at 8.37 eV all of them do, a spread of 0.33 eV. By axis, it is first reached at 8.04 eV across c and 8.37 eV along c.", "Up to 15 eV, the mean ε₂, smoothed by 0.1 eV, has peaks of 4.6 at 11.5 eV and 4.5 at 13.4 eV.", "The remaining notes are on the crystal's structure and ground state.", "The crystal lies 186 meV per atom above another structure of this formula, one built by analogy with a form of SmF₃, in space group Pnma."]}, "run_times": {"this_property": ["Our DFT code, HSE06 single point with band energies (4 atoms, 5×5×5 k-mesh, bands at 6 k-points): 12 s on 16 vCPUs (Intel Xeon).", "Our DFT code, r²SCAN single point with independent-particle optics, 2 runs (4 atoms, 432 k-points): 6 s (1 k-point for the optics, 14 empty bands) and 21 s (17 empty bands, k·p interpolation between the k-points) on 4 vCPUs (Intel Xeon).", "Together these used 5.0 vCPU-minutes."]}}